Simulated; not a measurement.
{"formula": "NiPtSi2", "space_group": "P2_1/m", "property": "shifts of the vibrations at Γ with pressure", "method": {"name": "harmonic modes at Γ, from force constants by perturbation theory in r²SCAN, in cells with 2% less and more volume, with the shape and atoms relaxed", "program": "The DFT code, with our own scripts for the modes and their slopes", "known_error": "In our only test on a metal, Sb, the slope was nearly twice the measured one, while in 14 insulators without moments, half of 62 measured slopes, all under 10 cm⁻¹ per GPa, were met within 0.4."}, "notes": ["A Grüneisen parameter is −d ln ν/d ln V, and a slope is that times the frequency over the bulk modulus, both at zero pressure and 0 K.", "In our tests, two codes' Grüneisen parameters differed by up to 0.15 for lines above 170 cm⁻¹, and mostly by up to 0.4 for those from 90 to 150, and none under 90 was compared. For a line near 90 cm⁻¹ that pressure softens fast, they were −5.9 and −4.4.", "The cell's angles change too, so the axes' changes needn't add up to the volume's.", "The k-points can move a metal's low modes far: in our tests a denser mesh raised one by half in one metal, and made a large imaginary one real in another.", "The values leave out spin–orbit coupling."], "caution": "Some of these results are doubtful; see the notes after them.", "structure": {"cell": {"a": 5.298, "b": 3.489, "c": 5.858, "beta": 90.32}, "sites": [["Ni", "2e", 0.0045, 0.25, 0.3078], ["Pt", "2e", 0.5011, 0.25, 0.1994], ["Si", "2e", 0.1608, 0.25, 0.918], ["Si", "2e", 0.7023, 0.25, 0.5812]], "relaxed_in": "r²SCAN", "starting_structure": "an ordered model of a disordered alloy, made by putting other elements into a structure from the Materials Project or the Crystallography Open Database and relaxing it with the learned potential PET-OMat"}, "values": {"highest_mode_slope_cm-1_per_GPa": 3.1, "highest_mode_gruneisen_parameter": 1.4, "least_gruneisen_parameter_of_modes_from_50_cm-1": 1.4, "modes": [{"frequency_cm-1": 97, "symmetry": "Au", "allowed_in": "infrared", "gruneisen_parameter": 3.4, "slope_cm-1_per_GPa": 1.8, "kinetic_energy_and_motion": "Ni 58%, Pt 31%"}, {"frequency_cm-1": 98, "symmetry": "Bg", "allowed_in": "Raman", "gruneisen_parameter": 2.6, "slope_cm-1_per_GPa": 1.4, "kinetic_energy_and_motion": "Pt 94%"}, {"frequency_cm-1": 118, "symmetry": "Ag", "allowed_in": "Raman", "gruneisen_parameter": 1.8, "slope_cm-1_per_GPa": 1.1, "kinetic_energy_and_motion": "Pt 90%"}, {"frequency_cm-1": 130, "symmetry": "Bu", "allowed_in": "infrared", "gruneisen_parameter": 1.9, "slope_cm-1_per_GPa": 1.3, "kinetic_energy_and_motion": "Ni 56%, Pt 31%"}, {"frequency_cm-1": 135, "symmetry": "Bg", "allowed_in": "Raman", "gruneisen_parameter": 3.1, "slope_cm-1_per_GPa": 2.2, "kinetic_energy_and_motion": "Ni 88%"}, {"frequency_cm-1": 152, "symmetry": "Ag", "allowed_in": "Raman", "gruneisen_parameter": 2.1, "slope_cm-1_per_GPa": 1.7, "kinetic_energy_and_motion": "Pt 88%"}, {"frequency_cm-1": 196, "symmetry": "Ag", "allowed_in": "Raman", "gruneisen_parameter": 2.03, "slope_cm-1_per_GPa": 2.1, "kinetic_energy_and_motion": "Ni 85%"}, {"frequency_cm-1": 205, "symmetry": "Bu", "allowed_in": "infrared", "gruneisen_parameter": 1.77, "slope_cm-1_per_GPa": 1.9, "kinetic_energy_and_motion": "Si 48%, Ni 26%, Pt 26%"}, {"frequency_cm-1": 234, "symmetry": "Ag", "allowed_in": "Raman", "gruneisen_parameter": 1.43, "slope_cm-1_per_GPa": 1.8, "kinetic_energy_and_motion": "Ni 79%"}, {"frequency_cm-1": 247, "symmetry": "Bu", "allowed_in": "infrared", "gruneisen_parameter": 2.04, "slope_cm-1_per_GPa": 2.7, "kinetic_energy_and_motion": "Si 70%, Ni 20%; stretches Pt–Si and Ni–Si"}, {"frequency_cm-1": 276, "symmetry": "Bu", "allowed_in": "infrared", "gruneisen_parameter": 2.11, "slope_cm-1_per_GPa": 3.1, "kinetic_energy_and_motion": "Si 54%, Ni 44%; stretches Ni–Si"}, {"frequency_cm-1": 277, "symmetry": "Au", "allowed_in": "infrared", "gruneisen_parameter": 2.02, "slope_cm-1_per_GPa": 3.0, "kinetic_energy_and_motion": "Si 82%, Ni 18%; stretches Ni–Si and Pt–Si"}, {"frequency_cm-1": 280, "symmetry": "Ag", "allowed_in": "Raman", "gruneisen_parameter": 2.16, "slope_cm-1_per_GPa": 3.2, "kinetic_energy_and_motion": "Si 97%; stretches Ni–Si and Pt–Si"}, {"frequency_cm-1": 310, "symmetry": "Bg", "allowed_in": "Raman", "gruneisen_parameter": 2.41, "slope_cm-1_per_GPa": 4.0, "kinetic_energy_and_motion": "Si 90%; stretches Ni–Si and Pt–Si"}, {"frequency_cm-1": 312, "symmetry": "Au", "allowed_in": "infrared", "gruneisen_parameter": 1.88, "slope_cm-1_per_GPa": 3.1, "kinetic_energy_and_motion": "Si 90%; stretches Pt–Si and Ni–Si"}, {"frequency_cm-1": 318, "symmetry": "Ag", "allowed_in": "Raman", "gruneisen_parameter": 1.87, "slope_cm-1_per_GPa": 3.2, "kinetic_energy_and_motion": "Si 89%; stretches Ni–Si and Pt–Si"}, {"frequency_cm-1": 319, "symmetry": "Bg", "allowed_in": "Raman", "gruneisen_parameter": 1.95, "slope_cm-1_per_GPa": 3.3, "kinetic_energy_and_motion": "Si 93%; stretches Pt–Si and Ni–Si"}, {"frequency_cm-1": 353, "symmetry": "Bu", "allowed_in": "infrared", "gruneisen_parameter": 1.49, "slope_cm-1_per_GPa": 2.8, "kinetic_energy_and_motion": "Si 86%; stretches Ni–Si and Pt–Si"}, {"frequency_cm-1": 353, "symmetry": "Ag", "allowed_in": "Raman", "gruneisen_parameter": 1.67, "slope_cm-1_per_GPa": 3.1, "kinetic_energy_and_motion": "Si 95%; stretches Pt–Si"}, {"frequency_cm-1": 412, "symmetry": "Ag", "allowed_in": "Raman", "gruneisen_parameter": 1.4, "slope_cm-1_per_GPa": 3.1, "kinetic_energy_and_motion": "Si 93%; stretches Pt–Si and Ni–Si"}, {"frequency_cm-1": 412, "symmetry": "Bu", "allowed_in": "infrared", "gruneisen_parameter": 1.4, "slope_cm-1_per_GPa": 3.1, "kinetic_energy_and_motion": "Si 92%; stretches Pt–Si and Ni–Si"}], "bulk_modulus_GPa": 187, "percent_change_of_axes_for_1_percent_of_volume": {"a": 0.29, "b": 0.35, "c": 0.36}}, "ground_state": {"method": "r²SCAN", "program": "dft", "energy_above_hull_meV_per_atom": 0, "magnetic_order": "none"}, "notes_on_the_results": {"notes": ["If it's really a metal, free electrons largely hide the infrared lines.", "A separate calculation of its harmonic spectrum, by frozen waves, found no imaginary mode at its own wavevectors."]}, "run_times": {"this_property": ["r²SCAN relaxation in a fixed cell, 9 runs (8 atoms, 784 k-points): from 11 s (2 steps) to 24 s (5 steps) on 16 vCPUs, summing to 2.5 min.", "r²SCAN DFPT Γ-point phonons with their ground state, 3 runs (8 atoms, 784 k-points): 11 to 24 min each on 16 vCPUs (AMD EPYC), summing to 48 min.", "Together these used 13 vCPU-hours."]}}